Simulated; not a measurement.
{"formula": "SrMg2V2O8", "space_group": "I4_1cd", "property": "surface energy and band edges", "of": {"face": "(2 1 1)", "terminations": ["O, with O at 0.41 Å, O (out of VO3) at 0.62 Å, O at 0.97 Å, O (out of 3 O) at 1.14 Å, O at 1.48 Å, V at 1.56 Å, V at 1.66 Å, SrO at 1.91 Å, MgVO (out of MgVO2) at 2.11 Å, 2 O (out of 3 O) at 2.44 Å and V at 2.63 Å beneath it as cut", "O (out of 3 O), with O (out of MgVO2) at 0.36 Å, O at 0.74 Å, 2 O (out of 3 O) at 1.31 Å, SrV2O at 1.71 Å, VO2 (out of VO3) at 1.96 Å, Mg at 2.26 Å, 2 O at 2.41 Å and O at 2.74 Å beneath it as cut"]}, "method": {"name": "r²SCAN on a slab", "program": "dft"}, "notes": ["The cut isn't flat, but goes round some atoms.", "The slab's two sides differ, so its energy and stress are their means, and any pair of numbers is in the order of the terminations.", "The slab is bare and stoichiometric. A learned potential (PET-OMat) chose its cut.", "The remaining notes are on the crystal's structure and ground state.", "In our tests on thirteen oxides of pentavalent V, the gap in r²SCAN was from 13% narrower than the measured one to 30% wider, and more often wider."], "caution": "Some of these results are doubtful; see the notes after them.", "values": {"mean_surface_energy_J_per_m2": null, "ionisation_energy_eV": null, "electron_affinity_eV": null}, "structure": {"cell": {"a": 12.23, "c": 8.446}, "sites": [["Sr", "8a", 0, 0, 0], ["Mg", "16b", 0.1662, 0.1688, 0.2825], ["V", "16b", 0.0807, 0.2604, 0.9129], ["O", "16b", 0.001, 0.1723, 0.3165], ["O", "16b", 0.0024, 0.3538, 0.5032], ["O", "16b", 0.157, 0.1821, 0.043], ["O", "16b", 0.16, 0.3305, 0.7763]], "relaxed_in": "r²SCAN", "starting_structure": "a calculated one from the Materials Cloud three-dimensional crystals database, as copied in the data set Massive Atomic Diversity", "slab": {"atoms": 260, "thickness_A": 23.0, "surface_cell": {"a": 9.62, "b": 14.86, "gamma": 74.1}}}, "ground_state": {"method": "r²SCAN", "program": "dft", "energy_above_hull_meV_per_atom": 0, "magnetic_order": "none"}, "notes_on_the_results": {"notes": ["As cut, the slab has an electric field inside, from a polar cut or from charge that passes between its sides, and it wasn't relaxed. Another termination of this face needn't have one. Such a field tilts a slab's levels, and makes its energy depend on its thickness. So its figures are unreliable, and none is given as a value.", "The cut breaks 13.1 Mg–O (2.03 to 2.14 Å) and 10.9 Sr–O (2.62 to 2.96 Å) bonds per nm², besides 2.2 Sr–O (3.40 Å) contacts, for the two new faces together."], "on_the_method": {"known_error": "None applies, since it gives no value."}}, "run_times": {"this_property": ["The learned potential PET-OMat, first guess at the structure, which DFT may not use (52 atoms): 12 s on 4 vCPUs (Intel Xeon).", "The learned potential PET-OMat, screening and relaxations of candidate slabs, 8 runs: from 8 s (at most 128 atoms) to 13 min (at most 200 atoms, 5 faces) on 16 vCPUs, summing to 39 min.", "r²SCAN single point, 15 runs: from 38 s (104 atoms, 4 k-points, cell with vacuum) to 22 min (156 atoms, 36 k-points, cell with vacuum) on 16 vCPUs (Intel Xeon), summing to 95 min.", "r²SCAN single point (52 atoms, 24 k-points): 63 s on 4 vCPUs (Intel Xeon).", "r²SCAN single point, 2 runs (260 atoms, 24 k-points, cell with vacuum): 14 to 19 min each on 32 vCPUs (Intel Xeon).", "r²SCAN single point, 2 runs (52 atoms): 35 s (3×3×3 k-mesh) and 67 s (36 k-points) on 4 vCPUs (Intel Xeon 6975P-C).", "r²SCAN single point (52 atoms, 42 k-points): 30 s on 16 vCPUs (AMD EPYC).", "r²SCAN relaxation in a fixed cell, 2 runs (4 k-points, cell with vacuum): 1.9 min (104 atoms, 7 steps) and 2.4 min (156 atoms, 5 steps) on 16 vCPUs (Intel Xeon).", "r²SCAN single point with band energies (156 atoms, 9 k-points, bands at 17 k-points, cell with vacuum): 4.9 min on 16 vCPUs (Intel Xeon).", "r²SCAN single point with band energies (52 atoms, 3×3×3 k-mesh, bands at 1 k-point): 69 s on 4 vCPUs (Intel Xeon).", "HSE06 single point with band energies (52 atoms, 3×3×3 k-mesh, bands at 2 k-points): 1.9 min on 32 vCPUs (AMD EPYC).", "HSE06 single point (104 atoms, 4 k-points, cell with vacuum): 4.8 min on 16 vCPUs (Intel Xeon).", "Together these used 58 vCPU-hours.", "These runs were for 6 cuts of its faces together."]}}